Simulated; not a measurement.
{"molecule": "MoO2Cl(OMe)", "what": "How chloro(methoxo)dioxomolybdenum ionises, takes up an electron and breaks into ions, in the gas", "formula": "CH3ClMoO3", "ligands": {"OMe": "methoxo"}, "about": "Each species is calculated as one molecule in vacuum, in its lowest form found. Molecules are chosen to fill series, and some have never been made.", "series": ["The ions of MoO2ClX, in the gas", "The ions of MoOₙCl(OMe), in the gas", "Ions by the loss of O from MoO2ClX, in the gas", "Ions by the loss of Cl from MoO2ClX, in the gas", "Ions by the loss of Cl from MoOₙCl(OMe), in the gas", "Ions by the loss of X from MoO2ClX, in the gas", "Ions by the loss of OMe from MoOₙCl(OMe), in the gas"], "method": {"program": "PySCF 2.15.1, with density fitting. Our own code converges most of its orbitals, by direct minimisation, moves the atoms, and does some of its sums in a faster order.", "structures": "Relaxed in ωB97X-D3(BJ) and def2-TZVP (def2-SVP on C and H past 12 atoms), with core potentials beyond Kr, and with diffuse s and p functions for an anion. Differences of its forces gave the harmonic vibrations. Hirshfeld's charges and spins rest on spherical, spin-restricted Hartree–Fock atoms in their ground configurations, with fractional fillings.", "search": "A neutral's shapes, conformers and spins were searched with the learned potential OrbMol-v2, and then with DFT. Each ion was relaxed in its likely spins, first in def2-SVP, from the neutral's structure, from forms that the potential proposed and, with up to 8 atoms, from stretched and bent ones. It's the lowest form that any start reached, even if its bonds changed. Other isomers weren't searched for, and may lie lower.", "energies": "Differences of single points on those structures, with all electrons and scalar relativity (X2C), in x2c-TZVPPall with diffuse s, p and d functions (on H, x2c-TZVPall with a diffuse s). Each electronic state is the lowest found in ωB97X-D3(BJ), and the other methods start from it. Open shells are unrestricted, and so is a singlet where that was found to lower it. The main method is ωB97M-V, whose VV10 term is added after convergence, and B2GP-PLYP is a double hybrid. Each species has the spin that is lowest in ωB97M-V, unless all three other functionals put another lower. PBE0, and r²SCAN more so, tend to spread a hole or an extra electron too widely, which makes such ions too stable. An anion counts only if it holds its electron, in ωB97M-V and at its own structure, since the energy of one that doesn't depends on the basis.", "CCSD(T)": "On BHandHLYP's determinant of the same state, in x2c-QZVPPall with diffuse s to f functions (on H, x2c-TZVPPall with diffuse s and p). The empty orbitals are cut to the natural ones with fillings over about 10⁻⁴, and MP2 adds the rest. The valence is correlated, with the outer core of groups 1 to 12 and the filled d shell of groups 13 and 14. It isn't extrapolated to a complete basis.", "shared_terms": "Every method's value includes the same spin–orbit shift, from two-component X2C with Boettger's screening, in a split-valence basis, with 30% exact and 70% non-collinear Slater exchange, whose spin part is scaled where a transition metal's spin would otherwise change. In tests that scaling itself lowered a state by up to 0.14 eV (2% of an ionisation energy), and which states had it isn't recorded. The shift can also miss much of a degenerate level's lowering, which matters most in small radicals of heavy metals. Adiabatic values and thresholds are for 0 K, with the same unscaled zero-point energies. Vertical ones have none. An affinity is positive where the anion lies below the neutral.", "neutrals_whose_search_was_refined_in_PBE0-D3(BJ)_in_dft": ["MoO2(OMe)", "MoO2Cl", "OCH3"]}, "checks_against_measurements": ["On 24 measured vertical ionisation energies of transition metals' compounds (d⁰ and d¹⁰ halides and oxides, metallocenes and two carbonyls), ωB97M-V is off by a mean of 0.22 eV (2.3%), which passes the limit of 5% that was set beforehand, as do its trends. It had no case like this one, so this counts as unchecked.", "On 23 measured adiabatic ionisation energies of transition metals' compounds (small oxides, carbonyls, Cp compounds and three monofluorides), ωB97M-V is off by a mean of 0.22 eV (2.9%), which passes the limit of 5% that was set beforehand, as do its trends. It had no case like this one, so this counts as unchecked.", "On 36 measured adiabatic electron affinities of transition metals' compounds (mostly oxides and carbonyls, with only two halides), ωB97M-V is off by a mean of 0.20 eV (9.8%), which passes the limit of 12% that was set beforehand, as do its trends. It had no case like this one, so this counts as unchecked.", "On 14 measured vertical detachment energies (two thirds of them of metal halides' closed-shell anions), ωB97M-V is off by a mean of 0.13 eV (2.7%), but that is too few to judge. It gave no value for 1 more. Its mean signed error is -2.0%, and its largest is 0.22 eV. Its differences between related molecules are 17% off, and 5 of the 5 that are clearly not zero have the right sign. The other methods' mean errors are PBE0-D3(BJ) 11.1% on 14, r²SCAN-D4 15.0% on 14, B2GP-PLYP-D3(BJ) 5.4% on 14, CCSD(T) 1.2% on 14.", "On 16 measured thresholds of dissociative ionisation (of halomethanes, three hydrides and three carbonyls), ωB97M-V is off by a mean of 0.25 eV (2.1%), which passes the limit of 3% that was set beforehand, as do its trends. It had no case like this one, so this counts as unchecked.", "Vertical affinities and the other thresholds have no check of their own."], "check_of_the_search": "120 of these molecules, of up to 25 atoms, were drawn at random and calculated again from other starts, with twice the search. Of 63 main-group ones, 59 kept their ionisation energies and adiabatic affinity within 0.05 eV (about 0.5% of an ionisation energy), and in 1 a value changed by over 0.2 eV or only one search found the ion. Of 57 with a transition metal, 54 kept their ionisation energies and adiabatic affinity within 0.05 eV (about 0.5% of an ionisation energy), and in none a value changed by over 0.2 eV or only one search found the ion.", "check_in_a_second_code": "Psi4 1.11 repeated ωB97M-V's single points for 56 small molecules drawn at random, from its own first guess and with no search for the electronic state. Of 99 adiabatic ionisation energies and affinities, 88 agree within 0.02 eV (about 0.2% of an ionisation energy, or 1% of an affinity), and 9 differ by over 0.1 eV. In 8 of those Psi4's total energies are the higher, as they would be if it stopped in a higher state. The median difference is 0.3 meV. ", "doubts": ["Some of these results are doubtful; see the notes after them."], "ionisation": {"vertical_ionisation_energy": {"eV": {"ωB97M-V": 11.46, "PBE0-D3(BJ)": 11.17, "r²SCAN-D4": 10.89, "B2GP-PLYP-D3(BJ)": 11.72, "CCSD(T)": 11.5}, "agreement": "They agree on its sign, and span 0.83 eV (7% of ωB97M-V's).", "of_which_eV": {"spin–orbit": 0.0}}, "adiabatic_ionisation_energy": {"eV": {"ωB97M-V": 10.75, "PBE0-D3(BJ)": 10.64, "r²SCAN-D4": 10.56, "B2GP-PLYP-D3(BJ)": 10.78, "CCSD(T)": 10.87}, "agreement": "They agree on its sign, and span 0.31 eV (3% of ωB97M-V's).", "of_which_eV": {"zero-point": -0.11, "spin–orbit": 0.0}}, "the_ion's_relaxation_from_the_neutral's_structure_in_ωB97M-V_eV": -0.6, "the_orbital_that_is_emptied_in_ωB97M-V": {"percent_on": {"O 2p": 78, "H 1s": 10, "C 2p": 5, "Cl 3p": 5}, "rms_radius_Å": 1.9, "without_that_electron_it_is_a": "doublet"}}, "attachment": {"vertical_electron_affinity": {"eV": {"ωB97M-V": 1.11, "PBE0-D3(BJ)": 0.96, "r²SCAN-D4": 0.69, "B2GP-PLYP-D3(BJ)": 0.6, "CCSD(T)": 0.8}, "agreement": "They agree on its sign, and span 0.51 eV (46% of ωB97M-V's).", "of_which_eV": {"spin–orbit": 0.0}}, "adiabatic_electron_affinity": {"eV": {"ωB97M-V": 2.07, "PBE0-D3(BJ)": 1.9, "r²SCAN-D4": 1.72, "B2GP-PLYP-D3(BJ)": 1.67, "CCSD(T)": 1.87}, "agreement": "They agree on its sign, and span 0.40 eV (19% of ωB97M-V's).", "of_which_eV": {"zero-point": 0.05, "spin–orbit": 0.0}}, "anion's_vertical_detachment_energy": {"eV": {"ωB97M-V": 2.85, "PBE0-D3(BJ)": 2.67, "r²SCAN-D4": 2.37, "B2GP-PLYP-D3(BJ)": 2.27, "CCSD(T)": 2.52}, "agreement": "They agree on its sign, and span 0.58 eV (20% of ωB97M-V's).", "of_which_eV": {"spin–orbit": 0.0}}, "the_ion's_relaxation_from_the_neutral's_structure_in_ωB97M-V_eV": -0.92, "the_extra_electron's_orbital_in_the_relaxed_anion_in_ωB97M-V": {"percent_on": {"Mo 4d": 63, "O 2p": 20, "Cl 3p": 8, "beyond the free atoms' filled and partly filled shells": 6}, "rms_radius_Å": 1.6, "without_that_electron_it_is_a": "singlet"}}, "breaking": {"a_threshold_is": "The least energy that an electron has to bring, for two parts at rest in their lowest forms. An ion can appear later than that, since no barrier or rate of breaking is calculated, and attachment happens only at the molecule's resonances, which aren't calculated either. A negative threshold means that the step gives out energy. To break a bond into neutrals or an ion pair, an electron usually has to excite the molecule first, which can take several eV more than the energy given. Only the breaks that are listed were calculated, and another, such as one within a ligand or the loss of H2 or HX, may need less.", "breaks": [{"parts": [{"species": "MoOCl(OMe)", "name": "chloro(methoxo)oxomolybdenum", "spins": {"MoOCl(OMe)": "triplet", "MoOCl(OMe)⁺": "doublet", "MoOCl(OMe)⁻": "doublet"}, "in_ωB97M-V_eV": {"adiabatic ionisation energy": 8.3, "adiabatic electron affinity": 1.59}}, {"species": "O", "name": "oxygen atom", "spins": {"O": "triplet", "O⁺": "quartet", "O⁻": "doublet"}, "in_ωB97M-V_eV": {"adiabatic ionisation energy": 13.79, "adiabatic electron affinity": 1.47}}], "thresholds": [{"bond dissociation energy at 0 K": "MoO2Cl(OMe) → MoOCl(OMe) + O", "eV": {"ωB97M-V": 6.03, "PBE0-D3(BJ)": 6.12, "r²SCAN-D4": 6.64, "B2GP-PLYP-D3(BJ)": 6.63, "CCSD(T)": 6.43}, "agreement": "They agree on its sign, and span 0.61 eV (10% of ωB97M-V's).", "of_which_eV": {"zero-point": -0.12, "spin–orbit": 0.0}}, {"dissociative ionisation": "e⁻ + MoO2Cl(OMe) → MoOCl(OMe)⁺ + O + 2 e⁻", "eV": {"ωB97M-V": 14.34, "PBE0-D3(BJ)": 14.31, "r²SCAN-D4": 14.6, "B2GP-PLYP-D3(BJ)": 14.6, "CCSD(T)": 14.56}, "agreement": "They agree on its sign, and span 0.29 eV (2% of ωB97M-V's).", "of_which_eV": {"zero-point": -0.1, "spin–orbit": 0.0}, "dissociation_energy_of_MoO2Cl(OMe)⁺_into_these_in_ωB97M-V_eV": 3.59}, {"dissociative ionisation": "e⁻ + MoO2Cl(OMe) → MoOCl(OMe) + O⁺ + 2 e⁻", "eV": {"ωB97M-V": 19.82, "PBE0-D3(BJ)": 19.95, "r²SCAN-D4": 20.33, "B2GP-PLYP-D3(BJ)": 20.28, "CCSD(T)": 19.93}, "agreement": "They agree on its sign, and span 0.51 eV (3% of ωB97M-V's).", "of_which_eV": {"zero-point": -0.12, "spin–orbit": 0.0}, "dissociation_energy_of_MoO2Cl(OMe)⁺_into_these_in_ωB97M-V_eV": 9.07}, {"dissociative attachment": "e⁻ + MoO2Cl(OMe) → MoOCl(OMe)⁻ + O", "eV": {"ωB97M-V": 4.44, "PBE0-D3(BJ)": 4.74, "r²SCAN-D4": 5.3, "B2GP-PLYP-D3(BJ)": 5.17, "CCSD(T)": 4.86}, "agreement": "They agree on its sign, and span 0.86 eV (19% of ωB97M-V's).", "of_which_eV": {"zero-point": -0.15, "spin–orbit": -0.01}, "dissociation_energy_of_MoO2Cl(OMe)⁻_into_these_in_ωB97M-V_eV": 6.52}, {"dissociative attachment": "e⁻ + MoO2Cl(OMe) → MoOCl(OMe) + O⁻", "eV": {"ωB97M-V": 4.56, "PBE0-D3(BJ)": 4.75, "r²SCAN-D4": 5.15, "B2GP-PLYP-D3(BJ)": 5.26, "CCSD(T)": 5.04}, "agreement": "They agree on its sign, and span 0.70 eV (15% of ωB97M-V's).", "of_which_eV": {"zero-point": -0.12, "spin–orbit": 0.0}, "dissociation_energy_of_MoO2Cl(OMe)⁻_into_these_in_ωB97M-V_eV": 6.64}, {"ion pair": "e⁻ + MoO2Cl(OMe) → MoOCl(OMe)⁺ + O⁻ + e⁻", "eV": {"ωB97M-V": 12.87, "PBE0-D3(BJ)": 12.94, "r²SCAN-D4": 13.11, "B2GP-PLYP-D3(BJ)": 13.22, "CCSD(T)": 13.17}, "agreement": "They agree on its sign, and span 0.35 eV (3% of ωB97M-V's).", "of_which_eV": {"zero-point": -0.1, "spin–orbit": 0.0}}]}, {"parts": [{"species": "MoO2(OMe)", "name": "methoxodioxomolybdenum", "spins": {"MoO2(OMe)": "doublet", "MoO2(OMe)⁺": "singlet", "MoO2(OMe)⁻": "singlet"}, "in_ωB97M-V_eV": {"adiabatic ionisation energy": 8.7, "adiabatic electron affinity": 1.91}}, {"species": "Cl", "name": "chlorine atom", "spins": {"Cl": "doublet", "Cl⁺": "triplet", "Cl⁻": "singlet"}, "in_ωB97M-V_eV": {"adiabatic ionisation energy": 12.99, "adiabatic electron affinity": 3.59}}], "thresholds": [{"bond dissociation energy at 0 K": "MoO2Cl(OMe) → MoO2(OMe) + Cl", "eV": {"ωB97M-V": 4.21, "PBE0-D3(BJ)": 4.29, "r²SCAN-D4": 4.46, "B2GP-PLYP-D3(BJ)": 4.44, "CCSD(T)": 4.29}, "agreement": "They agree on its sign, and span 0.25 eV (6% of ωB97M-V's).", "of_which_eV": {"zero-point": -0.06, "spin–orbit": -0.04}}, {"dissociative ionisation": "e⁻ + MoO2Cl(OMe) → MoO2(OMe)⁺ + Cl + 2 e⁻", "eV": {"ωB97M-V": 12.91, "PBE0-D3(BJ)": 12.9, "r²SCAN-D4": 12.93, "B2GP-PLYP-D3(BJ)": 12.74, "CCSD(T)": 12.82}, "agreement": "They agree on its sign, and span 0.19 eV (1% of ωB97M-V's).", "of_which_eV": {"zero-point": -0.04, "spin–orbit": -0.04}, "dissociation_energy_of_MoO2Cl(OMe)⁺_into_these_in_ωB97M-V_eV": 2.16}, {"dissociative ionisation": "e⁻ + MoO2Cl(OMe) → MoO2(OMe) + Cl⁺ + 2 e⁻", "eV": {"ωB97M-V": 17.19, "PBE0-D3(BJ)": 17.27, "r²SCAN-D4": 17.49, "B2GP-PLYP-D3(BJ)": 17.33, "CCSD(T)": 17.19}, "agreement": "They agree on its sign, and span 0.30 eV (2% of ωB97M-V's).", "of_which_eV": {"zero-point": -0.06, "spin–orbit": -0.01}, "dissociation_energy_of_MoO2Cl(OMe)⁺_into_these_in_ωB97M-V_eV": 6.44}, {"dissociative attachment": "e⁻ + MoO2Cl(OMe) → MoO2(OMe)⁻ + Cl", "eV": {"ωB97M-V": 2.3, "PBE0-D3(BJ)": 2.61, "r²SCAN-D4": 2.89, "B2GP-PLYP-D3(BJ)": 2.74, "CCSD(T)": 2.42}, "agreement": "They agree on its sign, and span 0.59 eV (26% of ωB97M-V's).", "of_which_eV": {"zero-point": -0.1, "spin–orbit": -0.04}, "dissociation_energy_of_MoO2Cl(OMe)⁻_into_these_in_ωB97M-V_eV": 4.38}, {"dissociative attachment": "e⁻ + MoO2Cl(OMe) → MoO2(OMe) + Cl⁻", "eV": {"ωB97M-V": 0.62, "PBE0-D3(BJ)": 0.77, "r²SCAN-D4": 0.89, "B2GP-PLYP-D3(BJ)": 0.93, "CCSD(T)": 0.77}, "agreement": "They agree on its sign, and span 0.31 eV (50% of ωB97M-V's).", "of_which_eV": {"zero-point": -0.06, "spin–orbit": 0.0}, "dissociation_energy_of_MoO2Cl(OMe)⁻_into_these_in_ωB97M-V_eV": 2.7}, {"ion pair": "e⁻ + MoO2Cl(OMe) → MoO2(OMe)⁺ + Cl⁻ + e⁻", "eV": {"ωB97M-V": 9.32, "PBE0-D3(BJ)": 9.38, "r²SCAN-D4": 9.36, "B2GP-PLYP-D3(BJ)": 9.23, "CCSD(T)": 9.3}, "agreement": "They agree on its sign, and span 0.15 eV (2% of ωB97M-V's).", "of_which_eV": {"zero-point": -0.04, "spin–orbit": 0.0}}]}, {"parts": [{"species": "MoO2Cl", "name": "chlorodioxomolybdenum", "spins": {"MoO2Cl": "doublet", "MoO2Cl⁺": "singlet", "MoO2Cl⁻": "triplet"}, "in_ωB97M-V_eV": {"adiabatic ionisation energy": 9.43, "adiabatic electron affinity": 2.57}}, {"species": "OCH3", "name": "methoxy radical", "spins": {"OCH3": "doublet", "OCH3⁺": "singlet", "OCH3⁻": "singlet"}, "in_ωB97M-V_eV": {"adiabatic ionisation energy, to OCH3⁺ (rearranged)": 7.17, "adiabatic electron affinity": 1.46}, "notes": ["OCH3⁺ has 1 stretched or broken C–H bond (1.89 Å) and 1 new O–H contact at a bonding distance (0.98 Å).", "In the search's def2-SVP, the lowest form with the neutral's bonds is a triplet 3.5 eV higher, which may not be a minimum."]}], "thresholds": [{"bond dissociation energy at 0 K": "MoO2Cl(OMe) → MoO2Cl + OCH3", "eV": {"ωB97M-V": 4.04, "PBE0-D3(BJ)": 4.05, "r²SCAN-D4": 4.17, "B2GP-PLYP-D3(BJ)": 4.35, "CCSD(T)": 4.24}, "agreement": "They agree on its sign, and span 0.31 eV (8% of ωB97M-V's).", "of_which_eV": {"zero-point": -0.17, "spin–orbit": 0.0}}, {"dissociative ionisation": "e⁻ + MoO2Cl(OMe) → MoO2Cl⁺ + OCH3 + 2 e⁻", "eV": {"ωB97M-V": 13.48, "PBE0-D3(BJ)": 13.4, "r²SCAN-D4": 13.4, "B2GP-PLYP-D3(BJ)": 13.42, "CCSD(T)": 13.53}, "agreement": "They agree on its sign, and span 0.13 eV (1% of ωB97M-V's).", "of_which_eV": {"zero-point": -0.15, "spin–orbit": 0.0}, "dissociation_energy_of_MoO2Cl(OMe)⁺_into_these_in_ωB97M-V_eV": 2.73}, {"dissociative ionisation": "e⁻ + MoO2Cl(OMe) → MoO2Cl + OCH3⁺ (rearranged) + 2 e⁻", "eV": {"ωB97M-V": 11.22, "PBE0-D3(BJ)": 11.42, "r²SCAN-D4": 11.61, "B2GP-PLYP-D3(BJ)": 11.53, "CCSD(T)": 11.38}, "agreement": "They agree on its sign, and span 0.39 eV (3% of ωB97M-V's).", "of_which_eV": {"zero-point": -0.06, "spin–orbit": 0.0}, "dissociation_energy_of_MoO2Cl(OMe)⁺_into_these_in_ωB97M-V_eV": 0.47}, {"dissociative attachment": "e⁻ + MoO2Cl(OMe) → MoO2Cl⁻ + OCH3", "eV": {"ωB97M-V": 1.48, "PBE0-D3(BJ)": 1.58, "r²SCAN-D4": 1.85, "B2GP-PLYP-D3(BJ)": 2.07, "CCSD(T)": 1.84}, "agreement": "They agree on its sign, and span 0.59 eV (40% of ωB97M-V's).", "of_which_eV": {"zero-point": -0.2, "spin–orbit": 0.0}, "dissociation_energy_of_MoO2Cl(OMe)⁻_into_these_in_ωB97M-V_eV": 3.55}, {"dissociative attachment": "e⁻ + MoO2Cl(OMe) → MoO2Cl + OCH3⁻", "eV": {"ωB97M-V": 2.58, "PBE0-D3(BJ)": 2.68, "r²SCAN-D4": 2.79, "B2GP-PLYP-D3(BJ)": 2.85, "CCSD(T)": 2.7}, "agreement": "They agree on its sign, and span 0.27 eV (10% of ωB97M-V's).", "of_which_eV": {"zero-point": -0.2, "spin–orbit": 0.0}, "dissociation_energy_of_MoO2Cl(OMe)⁻_into_these_in_ωB97M-V_eV": 4.66}, {"ion pair": "e⁻ + MoO2Cl(OMe) → MoO2Cl⁻ + OCH3⁺ (rearranged) + e⁻", "eV": {"ωB97M-V": 8.65, "PBE0-D3(BJ)": 8.94, "r²SCAN-D4": 9.29, "B2GP-PLYP-D3(BJ)": 9.25, "CCSD(T)": 8.98}, "agreement": "They agree on its sign, and span 0.64 eV (7% of ωB97M-V's).", "of_which_eV": {"zero-point": -0.09, "spin–orbit": 0.0}}]}], "notes": ["In ωB97M-V the lowest dissociative ionisation here is e⁻ + MoO2Cl(OMe) → MoO2Cl + OCH3⁺ (rearranged) + 2 e⁻, at 11.22 eV. It's the lowest in the other methods too.", "Of the thresholds given, the lowest whose ion keeps its own bonds is e⁻ + MoO2Cl(OMe) → MoO2(OMe)⁺ + Cl + 2 e⁻, at 12.91 eV.", "In ωB97M-V the lowest dissociative attachment here is e⁻ + MoO2Cl(OMe) → MoO2(OMe) + Cl⁻, at 0.62 eV. It's the lowest in the other methods too."]}, "structures": [{"species": "MoO2Cl(OMe)", "spin": "singlet", "starts_relaxed": {"by the learned potential": 24, "by DFT": 1}, "in_ωB97X-D3(BJ)": {"parts": [{"part": "Mo", "count": 1, "Hirshfeld_charge_e": 0.95}, {"part": "O", "count": 2, "distances_Å": {"Mo–O": 1.667}, "Hirshfeld_charge_e": -0.34}, {"part": "Cl", "count": 1, "distances_Å": {"Mo–Cl": 2.262}, "Hirshfeld_charge_e": -0.19}, {"part": "OMe", "count": 1, "distances_Å": {"Mo–O": 1.839}, "Hirshfeld_charge_e": -0.1}], "angles_degrees": {"Cl–Mo–O": [109, 110], "O–Mo–O": [109, 110]}, "zero_point_energy_eV": 1.372, "atoms_Å": "Mo 0.000 0.000 0.000; O 0.688 -1.430 0.511; O -0.840 -0.290 -1.411; Cl -1.417 0.799 1.572; C 1.499 2.189 -1.379; O 1.320 1.234 -0.339; H 0.788 2.014 -2.191; H 2.519 2.100 -1.757; H 1.347 3.188 -0.966"}}, {"species": "MoO2Cl(OMe)⁺", "spin": "doublet", "⟨S²⟩_in_ωB97M-V": 0.76, "starts_relaxed": {"by the learned potential": 26, "by DFT": 2}, "in_ωB97X-D3(BJ)": {"parts": [{"part": "Mo", "count": 1, "Hirshfeld_charge_e": 1.05, "Hirshfeld_spin": -0.02}, {"part": "O", "count": 1, "distances_Å": {"Mo–O": 1.648}, "Hirshfeld_charge_e": -0.22, "Hirshfeld_spin": 0.06}, {"part": "O", "count": 1, "distances_Å": {"Mo–O": 1.646}, "Hirshfeld_charge_e": -0.23, "Hirshfeld_spin": 0.01}, {"part": "Cl", "count": 1, "distances_Å": {"Mo–Cl": 2.204}, "Hirshfeld_charge_e": -0.03, "Hirshfeld_spin": 0.0}, {"part": "OMe", "count": 1, "distances_Å": {"Mo–O": 2.061}, "Hirshfeld_charge_e": 0.43, "Hirshfeld_spin": 0.96}], "angles_degrees": {"Cl–Mo–O": [112, 115], "O–Mo–O": [105, 106, 107]}, "zero_point_energy_eV": 1.263, "atoms_Å": "Mo 0.000 0.000 0.000; O 1.019 -1.295 -0.015; O -0.987 -0.165 -1.307; Cl -1.142 0.145 1.880; C 1.765 2.081 -1.550; O 1.207 1.622 -0.401; H 1.503 1.528 -2.451; H 2.868 2.122 -1.363; H 1.563 3.175 -1.603"}}, {"species": "MoO2Cl(OMe)⁻", "spin": "doublet", "⟨S²⟩_in_ωB97M-V": 0.75, "starts_relaxed": {"by the learned potential": 26, "by DFT": 3}, "in_ωB97X-D3(BJ)": {"parts": [{"part": "Mo", "count": 1, "Hirshfeld_charge_e": 0.71, "Hirshfeld_spin": 0.8}, {"part": "O", "count": 2, "distances_Å": {"Mo–O": 1.709}, "Hirshfeld_charge_e": -0.49, "Hirshfeld_spin": 0.03}, {"part": "Cl", "count": 1, "distances_Å": {"Mo–Cl": 2.376}, "Hirshfeld_charge_e": -0.36, "Hirshfeld_spin": 0.07}, {"part": "OMe", "count": 1, "distances_Å": {"Mo–O": 1.948}, "Hirshfeld_charge_e": -0.38, "Hirshfeld_spin": 0.07}], "angles_degrees": {"Cl–Mo–O": [94, 112], "O–Mo–O": [110, 117]}, "zero_point_energy_eV": 1.324, "atoms_Å": "Mo 0.000 0.000 0.000; O 0.698 -1.048 1.156; O -0.902 -0.722 -1.260; Cl -1.200 1.768 1.040; C 1.439 2.569 -0.701; O 1.365 1.173 -0.747; H 0.574 3.046 -1.182; H 2.347 2.895 -1.229; H 1.487 2.947 0.329"}}], "notes_on_the_results": {"doubts": ["ωB97M-V is 0.47 eV from CCSD(T) for e⁻ + MoO2Cl(OMe) → MoOCl(OMe) + O⁻ (and over 0.35 eV for 3 more thresholds), so the main value is unsure.", "CCSD(T) is unsure, since its triples move it by 0.87 eV for e⁻ + MoO2Cl(OMe) → MoOCl(OMe) + O⁺ + 2 e⁻ (and over 0.6 eV for 3 more thresholds).", "The singlet of MoO2Cl⁻ lies too close to its triplet to be sure of its spin.", "In the reference determinant of B2GP-PLYP-D3(BJ), MoO2Cl(OMe)⁺ at the neutral's structure is a mixture of spins (⟨S²⟩ is 0.95, against 0.75 for a pure doublet), which makes B2GP-PLYP-D3(BJ) less sure."]}, "run_times": ["search over shapes, conformers and spins, with the learned potential OrbMol-v2, 2 runs (8 to 9 atoms): 23 to 30 s each on 4 vCPUs (AMD EPYC, Intel Xeon).", "ωB97X-D3(BJ) relaxations of a neutral species, with its vibrations, and its single points in four functionals and with spin–orbit coupling, and its ions at that structure, its Hartree–Fock orbitals and its dipole in small fields, in PySCF (9 atoms): 947 s on 8 vCPUs (AMD EPYC).", "CCSD(T) in a quadruple-zeta basis, in PySCF, 24 runs (4 to 9 atoms): 62 to 4,463 s each on 16 vCPUs (AMD EPYC, Intel Xeon).", "search over the ions' shapes, conformers and spins, with the learned potential OrbMol-v2, 5 runs (4 to 9 atoms): 28 to 58 s each on 4 vCPUs (AMD EPYC, Intel Xeon).", "ωB97X-D3(BJ) relaxations of a cation, with its vibrations, and its single points in four functionals and with spin–orbit coupling, in PySCF (9 atoms): 782 s on 8 vCPUs (AMD EPYC).", "ωB97X-D3(BJ) relaxations of an anion, with its vibrations, and its single points in four functionals and with spin–orbit coupling, in PySCF (9 atoms): 849 s on 8 vCPUs (AMD EPYC).", "ωB97X-D3(BJ) relaxations of a neutral species, with its vibrations, and its single points in four functionals and with spin–orbit coupling, and its ions at that structure, its Hartree–Fock orbitals and its dipole in small fields, in PySCF, 6 runs (1 to 8 atoms): 20 to 2,452 s each on 4 vCPUs (AMD EPYC).", "ωB97X-D3(BJ) relaxations of a cation, with its vibrations, and its single points in four functionals and with spin–orbit coupling, in PySCF, 6 runs (1 to 8 atoms): 7 to 1,044 s each on 4 vCPUs (AMD EPYC).", "ωB97X-D3(BJ) relaxations of an anion, with its vibrations, and its single points in four functionals and with spin–orbit coupling, in PySCF, 6 runs (1 to 8 atoms): 10 to 2,957 s each on 4 vCPUs (AMD EPYC).", "CCSD(T) in a quadruple-zeta basis, in PySCF, 9 runs (1 to 5 atoms): 5 to 30 s each on 4 vCPUs (AMD EPYC)."]}